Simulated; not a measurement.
{"material": "amorphous SiO₂/largely crystalline HfO₂ with an oxide layer of 50% Nb and 50% Sc, at 10.9×10¹⁴ cations/cm²", "family": "thinner and thicker dipole layers between amorphous silica and largely crystalline hafnia", "design": {"dopant": "Nb", "codopant": "Sc", "share": 50, "cations": 12}, "added_cations_1e14_per_cm2": {"Nb": 5.44, "Sc": 5.44}, "method": "Learned potentials made this structure. NEP89 quenched the two films, and PET-MAD relaxed them, and then, with every mass set to 25 u, melted the middle of the stack at 5000 K, held it at 3200 K for 4.5 ps, cooled it to 1400 K in 9 ps and then to 100 K, and relaxed it. r²SCAN at 500 eV (PAW, Γ point, dipole correction) then relaxed it for up to 12 steps, towards 0.12 eV/Å. Atoms tagged 0 stayed where the potentials put them, and those tagged 2 moved as one body. The undoped stacks' and crystalline oxides' values were calculated beforehand in the DFT code, with the same PAW files. A threshold shift is the vacuum step of a blank, which is the same stack with a layer of HfO₂, less this stack's. The blank's layer has as many cations as this one. What HSE06 adds to the blank is taken from a blank with eight. No cell was tested for whether bonds still join the silica to the hafnia.", "check_against_measurements": "At this dose the method failed its check. With La, Al and Y, mean shifts from the blank were 0.37 V off, where predicting no shift gives 0.29, though the three came out in the measured order. From the stack with no layer, which wasn't the check's zero, they were 0.20 V off. The measured values were interpolated or scaled from other doses, and the other elements and quantities are unchecked at this one. No measured shift was compared for Nb. Measured with Sc alone, in other stacks: −0.05 V for a whole film of its oxide, with fixed charge taken out (Adachi et al., ECS Transactions 11(4), 157, 2007).", "limits": "There is no silicon channel, gate metal or fixed charge, and the layer was put at the interface by hand. The potentials have no explicit long-range electrostatics. PET-MAD's energies favour large dipoles more than r²SCAN's do, so it probably exaggerates differences between layers. The slab's free faces can set its gap. The melt's height is fixed by an assumed volume for each oxide, which the added thickness mostly repeats.", "note": "This is one small glass. Its step scatters from glass to glass by 0.6 to 1.2 V, depending on the layer, so only the mean of many is a prediction. A state's shares are as the DFT code divides it among the atoms, and another division would give other shares.", "zero_of_the_shifts": "The blank only adds HfO₂ to HfO₂, which should shift nothing, yet its vacuum step lies 0.41 ± 0.05 V from that of the stack with no layer, for an unknown cause. So the zero of these shifts is unsure by about that much, and those from the blank were mostly more negative than the measured ones. This layer's mean shift is negative from the blank and positive from the stack with no layer, so the calculation doesn't show which way it moves a threshold.", "threshold_shift_of_all_cells_V": {"mean": -0.199, "standard_error": 0.065, "cells": 128, "mean_from_the_stack_with_no_layer": 0.211}, "r2SCAN": {"vacuum_step_hafnia_less_silica_eV": -1.566, "slab_gap_eV": 3.484, "highest_filled_state_shares": {"O": 0.95, "Si": 0.0, "Hf": 0.04, "Sc": 0.0, "Nb": 0.01}, "lowest_empty_state_shares": {"O": 0.33, "Si": 0.01, "Hf": 0.0, "Sc": 0.03, "Nb": 0.63}, "threshold_shift_V": 0.309, "largest_force_left_eV_per_angstrom": 0.088, "dopants": {"Nb": {"effective_coordination_number": 4.31, "oxygen_bond_angstrom": 1.903, "share_of_its_oxygens_on_Si": 0.19, "share_of_its_oxygens_on_Hf": 0.35}, "Sc": {"effective_coordination_number": 4.75, "oxygen_bond_angstrom": 2.053, "share_of_its_oxygens_on_Si": 0.17, "share_of_its_oxygens_on_Hf": 0.48}}, "Si_O_Si_bridges": 44, "oxygens_on_one_Si": 8, "O_O_bonds": 0}, "HSE06_on_that_structure": {"vacuum_step_hafnia_less_silica_eV": -1.679, "slab_gap_eV": 4.632}, "structure_from_the_learned_potentials": {"cell_angstrom": [10.5, 10.5, 31.0], "elements": "O Si Si O O Si Si O O Si O O Si O O O O O Si O O O O O O O O O Si O O Si O O O Si Si O O O Si O O O Si O O Si O O Si Si Si O Si O O O O Si O O Si Si Si O Si Si O O O O Hf Hf O Hf Hf O O O Hf Hf O O O O O O O O O O Hf O O O Hf Hf Hf O O O O O O Hf O Hf O O O O O O O O O Hf Hf Hf O O O Hf O O O Hf O O Hf Hf Hf O O Hf O O Hf O O Hf O Hf O O O O O O Sc Nb O O O O Sc O O Nb Nb O O O O O O Nb O Nb O Sc O Sc Sc Nb O O O Sc", "tags": "100010111110100100110000101010101110111100001000010111000110101000100110121112112212122212122221121221112221121211222221211111121211212222111122111111111111111111111111111111111111", "positions_angstrom": [[10.351, 0.399, 9.683], [2.773, 7.508, 6.259], [5.548, 6.995, 7.063], [3.584, 1.217, 8.004], [2.442, 1.214, 10.306], [3.217, 6.475, 8.769], [0.024, 4.335, 10.478], [3.171, 5.766, 12.783], [4.101, 9.793, 9.772], [3.768, 8.559, 10.83], [8.205, 2.536, 9.376], [2.497, 7.604, 7.858], [2.563, 5.939, 14.281], [8.548, 8.969, 6.101], [0.393, 4.509, 6.837], [2.71, 3.236, 12.669], [6.854, 7.806, 7.575], [10.115, 5.268, 9.2], [3.811, 0.88, 9.542], [5.203, 8.108, 11.452], [9.142, 8.653, 8.671], [6.147, 5.694, 6.301], [2.276, 0.732, 5.871], [8.913, 0.657, 7.638], [1.339, 4.97, 11.17], [10.33, 0.14, 5.493], [9.125, 6.36, 14.943], [8.212, 4.478, 7.544], [0.871, 1.297, 10.567], [4.796, 1.503, 5.721], [9.113, 4.186, 11.308], [2.027, 4.667, 6.791], [3.101, 7.183, 10.223], [0.445, 2.8, 10.219], [4.928, 1.991, 9.996], [0.05, 9.358, 9.091], [5.221, 3.59, 9.78], [0.93, 5.618, 14.411], [6.427, 10.244, 12.357], [8.892, 9.786, 11.892], [6.69, 4.342, 7.002], [7.545, 0.778, 5.377], [4.416, 7.71, 6.106], [2.776, 3.269, 6.381], [7.673, 0.269, 11.494], [5.593, 3.934, 8.144], [2.401, 5.958, 5.823], [9.656, 5.201, 7.653], [9.346, 6.672, 7.042], [7.895, 1.848, 11.848], [8.824, 0.057, 6.106], [2.833, 4.554, 11.73], [10.494, 9.585, 11.886], [0.478, 8.705, 10.546], [1.202, 10.078, 6.199], [2.55, 5.073, 8.279], [4.798, 6.534, 8.423], [8.257, 3.578, 16.896], [3.941, 4.387, 10.5], [6.364, 1.635, 6.134], [6.512, 3.934, 10.721], [6.475, 1.238, 7.717], [7.931, 3.154, 10.867], [3.366, 1.736, 6.488], [7.773, 1.135, 8.7], [0.888, 9.844, 7.789], [5.873, 8.774, 12.76], [8.456, 7.984, 7.367], [6.737, 3.186, 5.889], [2.857, 9.157, 12.007], [7.403, 0.12, 9.898], [1.851, 8.677, 5.605], [4.446, 3.399, 21.406], [4.583, 2.178, 25.197], [4.548, 5.172, 20.448], [8.086, 3.193, 21.478], [2.745, 0.686, 20.072], [2.832, 1.03, 25.621], [2.97, 5.3, 18.295], [5.564, 3.54, 16.797], [2.829, 10.096, 24.094], [6.335, 10.094, 24.092], [4.851, 2.838, 14.313], [4.582, 3.431, 23.615], [2.832, 9.915, 21.916], [6.334, 8.721, 25.562], [9.832, 8.72, 25.573], [8.093, 8.683, 23.61], [0.24, 8.352, 16.216], [2.83, 6.282, 25.622], [4.381, 7.619, 17.034], [4.582, 0.707, 23.806], [9.83, 4.84, 24.098], [8.082, 5.959, 23.802], [6.333, 1.029, 25.62], [2.749, 2.066, 21.609], [7.982, 8.635, 21.556], [4.582, 7.429, 25.194], [2.647, 6.038, 20.287], [1.074, 8.683, 23.61], [8.084, 3.433, 23.613], [6.168, 2.188, 21.254], [6.388, 9.921, 21.925], [1.074, 4.558, 19.931], [1.081, 0.71, 23.805], [2.829, 4.842, 24.1], [4.581, 5.956, 23.807], [1.035, 3.176, 21.488], [6.47, 4.579, 21.955], [6.334, 3.471, 25.568], [4.618, 10.294, 20.229], [8.084, 0.71, 23.802], [6.143, 9.838, 18.16], [6.231, 5.284, 18.4], [1.081, 3.432, 23.618], [2.828, 8.722, 25.562], [6.332, 6.281, 25.621], [8.084, 2.177, 25.195], [6.332, 4.843, 24.097], [6.462, 6.035, 20.392], [4.583, 8.681, 23.61], [0.754, 7.034, 20.445], [8.186, 2.163, 19.642], [6.504, 0.579, 20.009], [6.271, 7.354, 21.961], [9.782, 4.599, 21.919], [8.35, 7.058, 20.371], [8.084, 7.429, 25.193], [9.864, 2.009, 21.497], [9.828, 3.469, 25.572], [9.845, 0.823, 19.531], [1.722, 3.718, 18.05], [1.079, 7.43, 25.194], [2.666, 4.587, 21.935], [9.829, 6.277, 25.622], [9.832, 10.091, 24.095], [9.832, 1.026, 25.623], [1.08, 5.957, 23.806], [4.577, 8.534, 21.482], [8.053, 4.551, 19.879], [3.833, 2.49, 19.404], [1.236, 8.667, 21.49], [2.832, 3.472, 25.573], [1.081, 2.176, 25.2], [7.603, 8.589, 15.989], [9.278, 0.486, 17.72], [3.341, 5.05, 15.35], [0.656, 0.58, 12.03], [2.354, 7.551, 14.606], [2.754, 0.821, 14.464], [4.602, 5.547, 16.929], [6.493, 2.96, 15.13], [3.1, 8.169, 19.601], [2.828, 2.714, 16.629], [6.25, 1.796, 18.331], [7.969, 3.764, 14.352], [4.354, 1.821, 17.587], [2.971, 7.301, 21.882], [0.28, 8.768, 13.272], [2.674, 2.624, 14.535], [4.444, 8.845, 18.353], [0.98, 10.115, 20.038], [1.099, 2.084, 19.359], [5.542, 7.798, 19.692], [9.86, 9.331, 22.018], [3.403, 0.048, 18.037], [8.235, 10.06, 20.098], [7.148, 3.552, 18.272], [7.075, 7.753, 13.216], [7.369, 7.126, 14.959], [6.126, 5.962, 15.546], [9.884, 4.227, 15.298], [0.241, 4.416, 17.09], [9.812, 5.702, 20.236], [7.616, 10.394, 16.884], [0.275, 7.526, 14.721], [0.869, 2.965, 14.727], [4.898, 8.948, 14.022], [6.887, 1.217, 15.579], [3.03, 9.394, 13.89]]}, "structure_after_r2SCAN": {"cell_angstrom": [10.5, 10.5, 31.0], "elements": "O Si Si O O Si Si O O Si O O Si O O O O O Si O O O O O O O O O Si O O Si O O O Si Si O O O Si O O O Si O O Si O O Si Si Si O Si O O O O Si O O Si Si Si O Si Si O O O O Hf Hf O Hf Hf O O O Hf Hf O O O O O O O O O O Hf O O O Hf Hf Hf O O O O O O Hf O Hf O O O O O O O O O Hf Hf Hf O O O Hf O O O Hf O O Hf Hf Hf O O Hf O O Hf O O Hf O Hf O O O O O O Sc Nb O O O O Sc O O Nb Nb O O O O O O Nb O Nb O Sc O Sc Sc Nb O O O Sc", "tags": "100010111110100100110000101010101110111100001000010111000110101000100110121112112212122212122221121221112221121211222221211111121211212222111122111111111111111111111111111111111111", "positions_angstrom": [[10.354, 0.4, 9.681], [2.773, 7.508, 6.259], [5.548, 6.995, 7.063], [3.584, 1.217, 8.004], [2.463, 1.189, 10.292], [3.217, 6.475, 8.769], [0.052, 4.318, 10.458], [3.284, 5.773, 12.674], [4.139, 9.789, 9.74], [3.83, 8.542, 10.786], [8.222, 2.526, 9.378], [2.497, 7.604, 7.858], [2.722, 5.86, 14.193], [8.548, 8.969, 6.101], [0.393, 4.509, 6.837], [2.896, 3.223, 12.562], [6.854, 7.806, 7.575], [10.115, 5.268, 9.2], [3.836, 0.876, 9.535], [5.281, 8.04, 11.316], [9.142, 8.653, 8.671], [6.147, 5.694, 6.301], [2.276, 0.732, 5.871], [8.913, 0.657, 7.638], [1.38, 4.94, 11.148], [10.33, 0.14, 5.493], [9.298, 6.225, 14.743], [8.212, 4.478, 7.544], [0.896, 1.286, 10.551], [4.796, 1.503, 5.721], [9.154, 4.146, 11.304], [2.027, 4.667, 6.791], [3.094, 7.189, 10.214], [0.48, 2.789, 10.18], [4.95, 1.986, 9.998], [0.05, 9.358, 9.091], [5.257, 3.58, 9.763], [1.105, 5.506, 14.31], [6.499, 10.124, 12.34], [8.962, 9.785, 11.89], [6.69, 4.342, 7.002], [7.545, 0.778, 5.377], [4.416, 7.71, 6.106], [2.776, 3.269, 6.381], [7.717, 0.226, 11.486], [5.593, 3.934, 8.144], [2.401, 5.958, 5.823], [9.656, 5.201, 7.653], [9.346, 6.672, 7.042], [7.897, 1.813, 11.844], [8.824, 0.057, 6.106], [2.904, 4.558, 11.649], [10.564, 9.573, 11.894], [0.526, 8.711, 10.533], [1.202, 10.078, 6.199], [2.55, 5.073, 8.279], [4.798, 6.534, 8.423], [8.486, 3.411, 16.692], [3.984, 4.421, 10.407], [6.364, 1.635, 6.134], [6.541, 3.915, 10.72], [6.475, 1.238, 7.717], [7.955, 3.129, 10.874], [3.366, 1.736, 6.488], [7.773, 1.135, 8.7], [0.888, 9.844, 7.789], [6.003, 8.606, 12.641], [8.456, 7.984, 7.367], [6.737, 3.186, 5.889], [2.974, 9.131, 12.009], [7.427, 0.106, 9.892], [1.851, 8.677, 5.605], [4.71, 3.185, 21.186], [4.861, 1.968, 24.988], [4.828, 4.972, 20.267], [8.372, 3.0, 21.27], [3.013, 0.482, 19.852], [3.11, 0.82, 25.413], [3.236, 5.119, 18.108], [5.804, 3.353, 16.658], [3.108, 9.885, 23.885], [6.613, 9.884, 23.884], [5.147, 2.808, 14.13], [4.86, 3.221, 23.407], [3.106, 9.714, 21.698], [6.613, 8.511, 25.354], [10.111, 8.51, 25.365], [8.372, 8.473, 23.402], [0.317, 8.117, 16.204], [3.108, 6.072, 25.414], [4.707, 7.408, 16.846], [4.861, 0.496, 23.598], [10.108, 4.63, 23.89], [8.36, 5.749, 23.594], [6.612, 0.819, 25.412], [3.016, 1.858, 21.399], [8.264, 8.439, 21.349], [4.86, 7.218, 24.985], [2.925, 5.834, 20.092], [1.352, 8.472, 23.402], [8.363, 3.223, 23.405], [6.445, 2.006, 21.025], [6.664, 9.729, 21.712], [1.36, 4.349, 19.741], [1.36, 0.5, 23.596], [3.107, 4.632, 23.892], [4.859, 5.746, 23.599], [1.307, 2.969, 21.298], [6.773, 4.388, 21.754], [6.612, 3.26, 25.36], [4.891, 10.1, 20.01], [8.363, 0.499, 23.593], [6.428, 9.681, 17.941], [6.487, 5.114, 18.22], [1.359, 3.221, 23.409], [3.106, 8.512, 25.353], [6.61, 6.071, 25.412], [8.363, 1.966, 24.987], [6.61, 4.633, 23.889], [6.746, 5.846, 20.208], [4.862, 8.471, 23.402], [1.034, 6.827, 20.254], [8.474, 1.973, 19.428], [6.782, 0.372, 19.803], [6.541, 7.158, 21.771], [10.06, 4.4, 21.7], [8.64, 6.846, 20.207], [8.362, 7.218, 24.985], [10.143, 1.806, 21.284], [10.106, 3.258, 25.363], [10.115, 0.625, 19.297], [1.973, 3.541, 17.866], [1.357, 7.22, 24.986], [2.938, 4.381, 21.735], [10.107, 6.067, 25.414], [10.111, 9.88, 23.887], [10.11, 0.815, 25.414], [1.358, 5.747, 23.598], [4.859, 8.345, 21.278], [8.326, 4.356, 19.668], [4.091, 2.3, 19.198], [1.507, 8.468, 21.28], [3.11, 3.261, 25.364], [1.36, 1.966, 24.991], [7.746, 8.386, 15.752], [9.522, 0.3, 17.492], [3.539, 4.907, 15.174], [0.707, 0.578, 12.021], [2.494, 7.454, 14.587], [3.13, 0.754, 14.351], [4.866, 5.332, 16.773], [6.778, 2.893, 14.958], [3.401, 7.951, 19.378], [3.131, 2.592, 16.472], [6.501, 1.627, 18.173], [8.294, 3.607, 14.157], [4.639, 1.624, 17.377], [3.256, 7.109, 21.67], [0.366, 8.746, 13.272], [2.97, 2.564, 14.402], [4.74, 8.654, 18.151], [1.25, 9.911, 19.825], [1.366, 1.875, 19.122], [5.86, 7.641, 19.504], [10.138, 9.134, 21.812], [3.677, -0.155, 17.822], [8.52, 9.863, 19.895], [7.401, 3.366, 18.09], [7.219, 7.558, 12.984], [7.528, 6.915, 14.726], [6.39, 5.632, 15.317], [10.138, 4.069, 15.13], [0.471, 4.263, 16.954], [10.098, 5.501, 19.99], [7.871, 10.222, 16.62], [0.426, 7.413, 14.654], [1.156, 2.826, 14.617], [5.071, 8.673, 13.95], [7.094, 1.124, 15.41], [3.244, 9.293, 13.883]]}, "run_times": ["melt and quench of 2 cells with the learned potential PET-MAD, 64 runs (180 atoms): 2,268 to 5,567 s each on 4 vCPUs (AMD EPYC, Intel Xeon).", "r²SCAN relaxation, 128 runs (180 atoms): 93 to 1,139 s each on 16 vCPUs (AMD EPYC, Intel Xeon).", "HSE06 single point, 4 runs (180 atoms): 490 to 1,133 s each on 16 vCPUs (AMD EPYC, Intel Xeon)."]}